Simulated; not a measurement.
{"formula": "LaMg2Al9", "space_group": "R-3m", "property": "plasma frequency and Fermi velocity", "method": {"name": "r²SCAN", "program": "The DFT code and BoltzTraP2 26.3.1", "known_error": "In our tests on 28 metals, its plasma frequencies missed the measured ones by 13% in the median and were mostly too high, most of all in the magnets Fe and FeSn, at 1.7 and 2.6 times the measured."}, "notes": ["BoltzTraP2 interpolated the bands from 1794 irreducible k-points. The sums over the Fermi surface are at 300 K, without spin–orbit coupling. The plasma frequency is Drude's, unscreened. All electrons are taken to have one mean free path λ, which isn't calculated. Correlations that make electrons heavier are left out."], "structure": {"cell": {"a": 5.53, "c": 26.062}, "sites": [["La", "3a", 0, 0, 0], ["Mg", "6c", 0, 0, 0.1443], ["Al", "3b", 0, 0, 0.5], ["Al", "6c", 0, 0, 0.3349], ["Al", "18h", 0.1644, 0.8356, 0.2487]], "relaxed_in": "r²SCAN", "starting_structure": "a calculated one from the Alexandria database"}, "values": {"plasma_frequency_eV": 5.63, "rms_fermi_velocity_1e5_m_per_s": 7.28, "resistivity_times_mean_free_path_1e-16_ohm_m2": 12.4, "lowest_plasma_frequency_eV": 5.62, "highest_plasma_frequency_eV": 5.65, "resistivity_times_mean_free_path_along_best_axis_1e-16_ohm_m2": 12.1, "resistivity_times_mean_free_path_along_worst_axis_1e-16_ohm_m2": 12.5}, "ground_state": {"method": "r²SCAN", "program": "dft", "energy_above_hull_meV_per_atom": 22, "magnetic_order": "none"}, "notes_on_the_results": {"notes": ["The plasma frequency is 5.62 eV in the ab plane and 5.65 along c, with a root mean square of 5.63. On their own k-mesh, these sums have 0.44 states per eV and atom at the Fermi level.", "The resistivity times λ is 12.5 × 10⁻¹⁶ Ω m² in the ab plane and 12.1 along c, with a harmonic mean of 12.4."]}, "run_times": {"this_property": ["r²SCAN single point with band energies (12 atoms, 196 k-points, bands at 48 k-points): 12 s on 4 vCPUs (AMD EPYC).", "r²SCAN single point with band energies, 8 runs (12 atoms, 196 k-points): from 8 s (bands at 98 k-points) to 24 s (bands at 1,794 k-points) on 16 vCPUs (AMD EPYC), summing to 92 s.", "BoltzTraP2, band interpolation and Boltzmann transport, 5 runs (12 atoms, 8 bands): from 6 s (48 irreducible k-points) to 26 s (1,794 irreducible k-points) on 4 vCPUs (AMD EPYC), summing to 67 s.", "Together these used 30 vCPU-minutes."]}}